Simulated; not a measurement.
{"formula": "VMn3Ir12", "space_group": "P4/mmm", "property": "magnetocrystalline anisotropy and orbital moments", "method": {"name": "r²SCAN with spin–orbit coupling, in the projected form, by second variation, summed by tetrahedra", "program": "dft", "known_error": "On 20 ferromagnetic metals in our tests, given their measured structures and orders, it had the measured easy direction for 16 and the anisotropy constant within a factor of two for 10, but another order can reverse its sign. r²SCAN has no unique form for spins that can tilt. On 60 random magnets with small cells, in the DFT code but with smearing, older PAW data and coarser k-meshes, the spin–orbit part in its multicollinear form, which we trust less, differed from the projected form's by a median of 21%, and had the other sign for 6. In the projected form, second variation came within 10% of self-consistent runs for 56 of the 58 of those that had both."}, "notes": ["The anisotropy is for 0 K, and includes the dipolar energy. We haven't tested the orbital moments against measurements.", "The remaining notes are on the crystal's structure and ground state.", "r²SCAN can give a metal moments that are too large, or that the real one lacks, and can choose the wrong order."], "caution": "Some of these results are doubtful; see the notes after them.", "structure": {"cell": {"a": 3.813, "c": 15.312}, "sites": [["V", "1a", 0, 0, 0], ["Mn", "1b", 0, 0, 0.5], ["Mn", "2g", 0, 0, 0.25], ["Ir", "1c", 0.5, 0.5, 0], ["Ir", "1d", 0.5, 0.5, 0.5], ["Ir", "2h", 0.5, 0.5, 0.2492], ["Ir", "4i", 0, 0.5, 0.1221], ["Ir", "4i", 0, 0.5, 0.3748]], "relaxed_in": "r²SCAN", "starting_structure": "a calculated one from the Alexandria database"}, "values": {"anisotropy_constant_MJ_per_m3": 0.21, "anisotropy_energy_meV_per_magnetic_atom": 0.096, "easy_axis": "c", "direction_is_clear_of_the_k_point_error": false, "spin_magnetisation_T": 0.15, "orbital_moments_μB": {"spins along c": {"V": -0.019, "Mn1": 0.077, "Mn2": 0.07, "Ir1": 0.02, "Ir3": 0.07, "Ir4": 0.038, "Ir5": 0.009}, "spins along [110]": {"V": -0.013, "Mn1": 0.075, "Mn2": 0.073, "Ir1": 0.02, "Ir3": 0.053, "Ir4": 0.044, "Ir5": 0.003}}}, "ground_state": {"method": "r²SCAN", "program": "dft", "energy_above_hull_meV_per_atom": 17, "magnetic_order": "ferrimagnetic", "kind_of_order_is_decided_in_this_method": false}, "notes_on_the_results": {"notes": ["In the calculated order, spins are opposed in all of the Mn1–Mn2 pairs at 3.83 Å and in none of the Mn1–Mn1 pairs at 5.39 Å. An element's sites are numbered as they come in the structure. The real crystal's pattern can be another.", "Spin–orbit coupling is added to the collinear state by second variation. In r²SCAN the spin moments within atomic spheres are V 0.19, Mn1 −3.41, Mn2 3.48, Ir1 −0.12, Ir3 −0.08, Ir4 −0.09, Ir5 −0.03 μB.", "The easy axis comes out as c. Spins at right angles to it, along [110], cost 0.096 meV per magnetic atom more, so K = 0.207 MJ/m³, to within about 0.190 from the k-points and how they are summed. Within the plane, [110] is easier than a by 0.102 meV per magnetic atom. K is too near its error, so which direction is easier isn't settled.", "In meV per magnetic atom, the energy along [110] less that along c is made of +0.042 from spin–orbit coupling in second variation with smearing, +0.121 from removing the smearing and −0.066 from the dipolar fields between the atoms (without a sample's shape). Half the change in each element's spin–orbit energy is V −0.019, Mn −0.059, Ir −0.158. That splits what two elements cause together equally between them, and would add up to the first part if second order were exact. Here the shares add up to −0.236, which is far from it, so they are at best a rough guide to which element causes the anisotropy.", "Orbital moments are means over a site's atoms, projected on orthogonalised (Löwdin) atomic orbitals, in second variation, and positive where parallel to the atom's spin.", "The anisotropy field 2|K|/M would be 3.47 T and the hardness 3.40, but no field, magnetic hardness or energy product is given as a value, since K's sign isn't settled.", "The elements' parts add up to far more than the first part, as second order isn't enough, so second variation may be far off a self-consistent result.", "The dipolar part is summed over the spin density of the run without spin–orbit coupling. It leaves out each atom's field on itself, taking an atom to be all the points that lie nearest to it. With touching spheres as the atoms, it would be −0.067 meV per magnetic atom, in place of −0.066.", "In its projected form, r²SCAN sees the spin density only along the direction that is being tested, so a tilt of the spins away from that direction has no exchange field.", "By the DFT code's own check, second variation's spin–orbit part may be off even in sign, through terms of higher order in the coupling or too coarse a k-mesh.", "The finest k-mesh has 5,400 points. The directions' energies are summed on it by tetrahedra, which have no smearing but converge more slowly with the k-mesh. The density, the spin and orbital moments and the elements' shares have a Gaussian smearing of 0.1 eV. The PAW data and the cutoff, of 627 eV, are the defaults of the DFT code.", "The remaining notes are on the crystal's structure and ground state.", "The magnetic order is undecided, since the lowest states are too close to rank with confidence."]}, "run_times": {"this_property": ["r²SCAN single point (16 atoms, 200 k-points, spin-polarised): 25 s on 8 vCPUs (Intel Xeon).", "NumPy and SciPy, dipolar sum over the spin density: 7 s on 8 vCPUs (Intel Xeon).", "r²SCAN single point with force-theorem magnetic anisotropy, continued from the converged state, 2 runs (16 atoms, 200 k-points, spin-polarised): 4.7 min (1,600-point k-mesh for the non-self-consistent bands) and 8.9 min (5,400-point k-mesh for the non-self-consistent bands) on 8 vCPUs (Intel Xeon).", "Together these used 1.9 vCPU-hours."]}}